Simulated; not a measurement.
{"formula": "BaSr2Sb2", "space_group": "P-3m1", "property": "refractive index and optical absorption", "method": {"name": "r²SCAN+rVV10 by independent particles, moved to HSE06's gap, without excitons, local fields, phonons or spin–orbit coupling", "program": "dft", "known_error": "In our tests on 54 crystals with direct gaps over 1.2 eV, it missed the refractive index measured below the gap by 3% on average, while Abbe numbers were about a quarter too high, and absorption near the edge was often only half the measured."}, "notes": ["If p, d or f levels of Sb form a band edge, spin–orbit coupling mixes them, which can shrink the spread between polarisations.", "The onsets share the error of HSE06's gap. In our tests on 150 semiconductors to which it gave 1 to 4 eV, HSE06 missed the measured gap by 0.3 eV on average, and was up to about 1 eV too narrow in ionic ones.", "The remaining notes are on the crystal's structure and ground state.", "The gap in r²SCAN+rVV10 is typically 20 to 30% too narrow, by our tests."], "caution": "Some of these results are doubtful; see the notes after them.", "values": {"refractive_index_at_long_wavelengths": 2.66, "electronic_permittivity": 7.1, "refractive_index_at_589_nm": 3.4, "refractive_index_at_589_nm_by_polarisation": {"across c": 3.43, "along c": 3.35}, "birefringence_at_long_wavelengths": 0.035, "birefringence_at_589_nm": 0.082, "abbe_number": null, "onset_of_direct_absorption_at_1_per_μm_eV": 2.13, "onset_above_band_gap_eV": 0.48, "onset_of_direct_absorption_at_10_per_μm_eV": 2.36, "direct_absorption_at_589_nm_per_μm": 0, "efficiency_of_an_ideal_solar_cell_0.5_μm_thick_by_direct_absorption_percent": 14.5}, "structure": {"cell": {"a": 5.442, "c": 8.195}, "sites": [["Ba", "1a", 0, 0, 0], ["Sr", "2d", "1/3", "2/3", 0.3485], ["Sb", "2d", "1/3", "2/3", 0.765]], "relaxed_in": "r²SCAN+rVV10", "starting_structure": "a calculated one, made by putting other elements into a structure from the Materials Project or the Crystallography Open Database and relaxing it with the learned potential PET-OMat"}, "ground_state": {"method": "r²SCAN+rVV10", "program": "dft", "energy_above_hull_meV_per_atom": 7, "magnetic_order": "none"}, "notes_on_the_results": {"notes": ["Every transition is moved up by 0.34 eV, which makes the least direct gap 2.13 eV, as in HSE06. The band gap in HSE06 is 1.65 eV, and without phonons nothing is absorbed between the two.", "The transition across r²SCAN+rVV10's least direct gap, at M, is allowed: its Kane energy 2|p|²/m is 1.3 eV, as a mean over polarisations (1.9 across c and 0.00 along c).", "Some polarisation reaches 1 per μm at 2.13 eV, and at 2.31 eV all of them do, a spread of 0.18 eV. By axis, it is first reached at 2.13 eV across c and 2.31 eV along c.", "Up to 9 eV, the mean ε₂, smoothed, has 5 peaks, of which the lowest in energy and the most prominent are 11 at 3.3 eV, 9.0 at 4.3 eV, 9.0 at 5.2 eV and 2.7 at 7.0 eV.", "The mean index rises by 0.4551 from 656 to 486 nm, for an Abbe number of 5.3, which doesn't count, since the crystal absorbs at or near those wavelengths.", "Sunlight (AM1.5G) offers 24.1 mA/cm² above the band gap of 1.65 eV, of which a film 500 nm thick on a mirror, with no reflection at its front, absorbs 11.8. With only the radiative loss of a perfect absorber with that gap, a film's efficiency would be 14.5%. That counts only direct absorption. With so indirect a gap a real film also absorbs with a phonon's help, as silicon does, and could be far more efficient.", "Spin–orbit coupling, which is left out, narrows the least direct gap by 0.07 eV, and may move the onsets by as much. The absorption at 589 nm could then be much stronger."]}, "run_times": {"this_property": ["HSE06 single point with band energies (5 atoms, 100 k-points, bands at 3 k-points): 31 s on 16 vCPUs (AMD EPYC).", "r²SCAN+rVV10 single point with independent-particle optics, 2 runs (5 atoms, 100 k-points): 8 s (1 k-point for the optics, 27 empty bands) and 2.6 min (51 empty bands) on 4 vCPUs (AMD EPYC).", "Together these used 19 vCPU-minutes."]}}